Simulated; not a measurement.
{"formula": "PdPt3Ga2", "space_group": "Pmc2_1", "property": "electric field gradients and quadrupole couplings", "method": {"name": "r²SCAN", "program": "our DFT code", "known_error": "These runs use's own PAW data, which differ from the ground state's."}, "notes": ["The gradients are for atoms at rest. Vzz is the tensor's principal value of largest size. A coupling is the size of eQVzz/h, for the isotope's tabulated quadrupole moment Q (Stone, IAEA, INDC(NDS)-0833, 2021). A site's number counts its element's sites in the structure's order.", "Spin–orbit coupling is left out, which can move the gradients at and beside Pt. In our tests it moved some heavy elements' by next to nothing, and Bi's in Bi₂Se₃ by over half."], "caution": "Some of these results are doubtful; see the notes after them.", "structure": {"cell": {"a": 4.068, "b": 7.859, "c": 5.567}, "sites": [["Pd", "2a", 0, 0.0439, 0], ["Pt", "2a", 0, 0.3184, 0.3823], ["Pt", "2b", 0.5, 0.182, 0.704], ["Pt", "2b", 0.5, 0.4524, 0.0845], ["Ga", "2a", 0, 0.3557, 0.8396], ["Ga", "2b", 0.5, 0.14, 0.2501]], "relaxed_in": "r²SCAN", "starting_structure": "a guess, made by putting other elements into another crystal's structure, and relaxing or resizing it with learned potentials"}, "values": {"sites": {"Pd": {"Vzz_1e21_V_per_m2": -4.25, "asymmetry": 0.47, "isotope": "105Pd", "quadrupole_coupling_size_MHz": 67.8, "highest_NQR_line_MHz": 19.6}, "Pt1": {"Vzz_1e21_V_per_m2": 7.62, "asymmetry": 0.17, "Vzz_axis": "at 13° to its shortest bond (to Ga)"}, "Pt2": {"Vzz_1e21_V_per_m2": 6.44, "asymmetry": 0.34, "Vzz_axis": "towards a neighbouring Ga"}, "Pt3": {"Vzz_1e21_V_per_m2": -8.06, "asymmetry": 0.3, "Vzz_axis": "at 69° to its shortest bond (to Ga)"}, "Ga1": {"Vzz_1e21_V_per_m2": 6.06, "asymmetry": 0.18, "isotope": "69Ga", "quadrupole_coupling_size_MHz": 25.1, "highest_NQR_line_MHz": 12.6}, "Ga2": {"Vzz_1e21_V_per_m2": 5.0, "asymmetry": 0.55, "isotope": "69Ga", "quadrupole_coupling_size_MHz": 20.7, "highest_NQR_line_MHz": 10.8}}}, "ground_state": {"method": "r²SCAN", "program": "our DFT code", "energy_above_hull_meV_per_atom": 0, "magnetic_order": "none"}, "notes_on_the_results": {"notes": ["By Löwdin's projections in our DFT code, Pt1's d orbitals hold 9.04 electrons, and dxy + dx²−y² − (dxz + dyz)/2 − dz² is 0.00, with z along the axis of Vzz; Pt2's d orbitals hold 9.05 electrons, and dxy + dx²−y² − (dxz + dyz)/2 − dz² is −0.01, with z along the axis of Vzz; Pt3's d orbitals hold 9.05 electrons, and dxy + dx²−y² − (dxz + dyz)/2 − dz² is +0.02, with z along the axis of Vzz. These counts move charge from anions to cations, so they compare only between sites with like neighbours, and to about 0.03 electron. A positive imbalance makes Vzz more positive, but uneven p orbitals, which aren't counted, often outweigh it.", "The gradient at Pd, Pt1, Pt2 and Pt3 is what is left of large parts that cancel. In our repeats of gradients over 0.3 × 10²¹ V/m² that passed our other checks, our DFT code's and VASP's sizes differed by over a quarter at 3 of 36 sites of Pd.", "At Pd, Ga1 and Ga2, a coarser mesh of k-points may change the gradient by up to a quarter, or by 0.04 × 10²¹ V/m² where it is small.", "We haven't compared a gradient at Pt1, Pt2 and Pt3 with measurement, so the known error doesn't cover it."]}, "run_times": {"this_property": ["Our DFT code, r²SCAN single point with electric field gradients (12 atoms, 1,056 k-points): 78 s on 4 vCPUs (Intel Xeon).", "Our DFT code, r²SCAN single point with electric field gradients on a coarser k-mesh as a check (12 atoms, 490 k-points): 60 s on 4 vCPUs (Intel Xeon).", "Our DFT code, r²SCAN single point (12 atoms, 490 k-points): 1.7 min on 4 vCPUs (AMD EPYC).", "Together these used 16 vCPU-minutes."]}}